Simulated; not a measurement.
{"formula": "Y3Fe5O12", "space_group": "Ia-3d", "property": "the elastic constants, and the bulk, shear and Young's moduli", "method": {"name": "small strains, starting from the crystal as relaxed in r²SCAN+D3", "program": "our DFT code", "run_in": "r²SCAN+D3", "as_run": ["Our DFT code strained the relaxed crystal, in r²SCAN+D3."], "in_general": "The cell is strained slightly along each independent direction, its atoms are relaxed, and the elastic constants are read from the stresses, in the ground state's own method and magnetic order. The moduli are Hill's means for a dense polycrystal at 0 K. They say how a perfect crystal gives at first, and nothing of when it yields or breaks. Our DFT code, VASP or ABINIT gives the forces and stresses, and our own scripts fit the constants to them. Outside our DFT code they also relax the atoms, and they correct VASP's stress for its cutoff."}, "notes": ["Our DFT code strained the relaxed crystal, in r²SCAN+D3."], "structure": {"cell": {"a": 12.323}, "sites": [["Y", "24c", 0.125, 0, 0.25], ["Fe", "16a", 0, 0, 0], ["Fe", "24d", 0.375, 0, 0.25], ["O", "96h", 0.0273, 0.0569, 0.6504]], "relaxed_in": "r²SCAN+D3", "starting_structure": "a measured one from the Crystallography Open Database"}, "values": {"bulk_modulus_in_GPa": 168, "shear_modulus_in_GPa": 76, "Young's_modulus_in_GPa": 198}, "notes_on_the_results": {"notes": ["Elastic constants in GPa (atoms relaxed under strains of about 1%): C₁₁ = 272, C₁₂ = 117, C₄₄ = 74.8.", "A polycrystal, by Hill's mean: bulk modulus 168 GPa, shear modulus 75.9 GPa, Young's modulus 198 GPa, Poisson's ratio 0.30."]}, "run_times": {"this_calculation": ["Our DFT code, r²SCAN+D3 relaxation in a fixed cell for the elastic constants, 3 runs (80 atoms, 3×3×3 k-mesh, spin-polarised): from 69 s (1 step) to 9.3 min (6 steps) on 16 vCPUs, summing to 16 min."]}}